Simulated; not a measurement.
{"formula": "NdH2I", "space_group": "R-3m", "property": "electric field gradients and quadrupole couplings", "method": {"name": "r²SCAN+rVV10", "program": "our DFT code", "known_error": "In our tests on 74 crystals, 83 quadrupole couplings of various elements lay typically 10% from the measured ones, and within 25% four times in five, though small ones can be far off."}, "notes": ["The gradients are for atoms at rest. Vzz is the tensor's principal value of largest size. A coupling is the size of eQVzz/h, for the isotope's tabulated quadrupole moment Q (Stone, IAEA, INDC(NDS)-0833, 2021). A site's number counts its element's sites in the structure's order.", "Spin–orbit coupling is left out, which can move the gradients at and beside I. In our tests it moved some heavy elements' by next to nothing, and Bi's in Bi₂Se₃ by over half.", "Our tests had no ²H.", "Any hyperfine field from the 4f moments of Nd is left out.", "The remaining notes are on the crystal's structure and ground state.", "Nd is calculated as trivalent, with its 4f electrons held in the core, so their moment and levels are left out. Its PAW file is pslibrary's, regenerated with an added f projector that was set by agreement with VASP.", "The gap in r²SCAN+rVV10 is typically 20 to 30% too narrow, by our tests.", "The ground state's values with spin–orbit coupling are our DFT code's without it, plus the changes that VASP finds in r²SCAN, since our DFT code can't add it with our PAW files that hold 4f electrons in the core."], "values": {"sites": {"Nd": {"Vzz_1e21_V_per_m2": null}, "H1": {"Vzz_1e21_V_per_m2": 0.161, "asymmetry": 0.0, "isotope": "2H", "quadrupole_coupling_size_MHz": 0.011, "highest_NQR_line_MHz": 0.008}, "H2": {"Vzz_1e21_V_per_m2": -0.43, "asymmetry": 0.0, "isotope": "2H", "quadrupole_coupling_size_MHz": 0.029, "highest_NQR_line_MHz": 0.022}, "I": {"Vzz_1e21_V_per_m2": 8.09, "asymmetry": 0.0, "Vzz_axis": "along c (towards a neighbouring H)", "isotope": "127I", "quadrupole_coupling_size_MHz": 135, "highest_NQR_line_MHz": 40.4}}}, "structure": {"cell": {"a": 3.997, "c": 33.717}, "sites": [["Nd", "6c", 0, 0, 0.1174], ["H", "6c", 0, 0, 0.1868], ["H", "6c", 0, 0, 0.4558], ["I", "6c", 0, 0, 0.2815]], "relaxed_in": "r²SCAN+rVV10", "starting_structure": "a calculated one from the Open Quantum Materials Database"}, "ground_state": {"method": "r²SCAN+rVV10", "program": "our DFT code", "energy_above_hull_meV_per_atom": 0, "magnetic_order_without_4f_moments": "none"}, "notes_on_the_results": {"notes": ["In 10²¹ V/m², Vzz comes out as +3.99 (asymmetry 0.00) at Nd. That isn't given as a value, since the 4f electrons are frozen as a round shell, which leaves out their own gradient.", "By Löwdin's projections, I's p orbital along the axis of Vzz holds 1.72 electrons, and the two across it 1.75 each on average. These counts move charge from anions to cations, so they compare only between sites with like neighbours, and to about 0.03 electron. In our tests an imbalance of under 0.2 electron followed the gradient poorly."]}, "run_times": {"this_property": ["Our DFT code, r²SCAN+rVV10 single point with electric field gradients (8 atoms, 338 k-points): 21 s on 4 vCPUs (Intel Xeon).", "Our DFT code, r²SCAN+rVV10 single point (8 atoms, 338 k-points): 25 s on 4 vCPUs (Intel Xeon).", "Together these used 3.1 vCPU-minutes."]}}